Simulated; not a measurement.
{"formula": "EuAgBi", "space_group": "P6_3/mmc", "property": "magnetic moments under pressure", "method": {"name": "r²SCAN+rVV10, from cells of slightly less and more volume with the shape and atoms relaxed, at 0 K", "program": "dft", "known_error": "In our tests of r²SCAN on three strongly magnetic metals, the net moment's fall with pressure was within 12% of the measured one in two of them, but three times too small in YFe₂, and in 29 crystals whose d ln m/d ln V was 1 or more, another meta-GGA found no magnetic order in half, and typically differed by a factor of two in the rest."}, "notes": ["The values leave out spin–orbit coupling.", "The remaining notes are on the crystal's structure and ground state.", "A real form can lie above another if it is made at high pressure or temperature. DFT can also misrank two forms, as r²SCAN puts rutile above anatase, and hcp Co above bcc.", "r²SCAN can make the volume of a compound of divalent Eu 5% too small."], "caution": "The crystal's structure or ground state is in some doubt; see the notes after the results.", "values": {"log_moment_slope_with_log_volume": -0.02, "hydrostatic_bulk_modulus_GPa": 39.3}, "structure": {"cell": {"a": 4.874, "c": 8.095}, "sites": [["Eu", "2a", 0, 0, 0], ["Ag", "2c", "1/3", "2/3", 0.25], ["Bi", "2d", "1/3", "2/3", 0.75]], "relaxed_in": "r²SCAN+rVV10", "starting_structure": "a measured one from the Crystallography Open Database"}, "ground_state": {"method": "r²SCAN+rVV10", "program": "dft", "energy_above_hull_meV_per_atom": 16, "magnetic_order": "ferromagnetic"}, "notes_on_the_results": {"notes": ["With 2% less and more volume (steps of 0.02 in ln V), and the shape and atoms relaxed, in the same magnetic order, the pressure changes by +0.82 and −0.76 GPa, which is a bulk modulus of 39.3 GPa. Each 1% of volume changes a by 0.13% and c by 0.74%.", "The integral of the spin density's size, which is 2.40 μB per atom, changes by +0.05% when squeezed and by −0.05% when stretched, so d ln m/d ln V is −0.02. The net moment changes by +0.001 and −0.001 μB per formula unit.", "The remaining notes are on the crystal's structure and ground state.", "The crystal lies 16 meV per atom above another structure of this formula, one built by analogy with a form of CaAgBi, in space group P6_3mc.", "r²SCAN puts europium's filled 4f states too high, which often closes a gap, and then makes its magnetic order unreliable. In that functional the crystal's electrons nearly fill whole bands, so the real one may well be a semiconductor.", "Spin–orbit coupling takes the ground state's density of states at the Fermi level from 0.16 to 0.28 per eV per atom.", "r²SCAN+rVV10 can choose the wrong magnetic order in a metal."]}, "run_times": {"this_property": ["r²SCAN+rVV10 relaxation in a fixed cell, 5 runs (6 atoms, 600 k-points, spin-polarised, 1 step): 12 to 27 s each on 16 vCPUs (AMD EPYC), summing to 84 s."]}}